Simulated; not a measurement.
{"material": "amorphous Al₃₉Sn₃₆In₂₅ oxide", "family": "amorphous oxide semiconductors", "design": {"base": "In", "second": "Al", "second_percent": 39, "third": "Sn", "third_percent": 36, "fourth": null, "fourth_percent": 0}, "nominal_atomic_percent": {"Al": 14.55, "In": 9.33, "O": 62.69, "Sn": 13.43}, "method": "One cell of this glass, which learned potentials quenched from the melt and DFT then relaxed. One cell's values scatter about the glass's. Springs kept the hot anions from pairing. So fast a quench leaves more disorder than a real glass has, and the composition may really crystallise or unmix. VASP then calculated the cells in r²SCAN+rVV10 at one k-point, without spin. A cell counts as relaxed if no force is over 0.15 eV/Å. A learned potential proposes how the ions follow a strain or a field, and directions in which it slides are pinned. That can leave one cell's modulus a fifth too high. The moduli are Voigt's averages, an upper bound. Neighbours are counted within 1.32 times the cation's usual distance to its three nearest anions, and their means are over the cations. The mean bond length averages each kind of bond's median. The formation energy is from the elements' crystals and molecules, whose runs had their own cutoff and k-meshes, with no correction. The electrons' responses are plain r²SCAN's. The spectrum is of independent electrons on a finer mesh, with the empty bands raised by HSE06's shift. Tauc's line is fitted where α is 30,000 to 200,000 per cm, and no gap is given where it ends well below the cells' lowest transitions. The index is at 633 nm, from ε∞ in a finite field, with that spectrum's dispersion.", "check_against_measurements": {"summary": "Against measurements on dense films and bulk glasses of oxides and oxynitrides, this method's mean error, and its root-mean-square error in a change, were: density 1% low and 5% (45 cases); Young's modulus 18% low and 21% (29 cases); index 1% high and 3% (34 cases); dielectric constant κ 3% low and 37% (76 cases); Tauc gap 13% low and 23% (31 cases, and 1 with no value). Over amorphous materials of all sorts, they were 1% high and 2% for 50 bond lengths, and 1% high and 13% for 53 coordination numbers. No formation energy or thermal conductivity was compared.", "properties": {"density": {"bar": "met", "least_change_taken_as_resolved": "12%"}, "Young's modulus": {"bar": "missed, with an error in a change of 21% (23% among films), against a bar of 11% and 64% for predicting no change", "least_change_taken_as_resolved": "26%"}, "refractive index": {"bar": "missed, with an error in a change of 4.1% among films, against a bar of 3.5% and 19% for predicting no change", "least_change_taken_as_resolved": "7%"}, "dielectric constant κ": {"bar": "missed, with an error in a change of 37% (45% among films), against a bar of 15% and 90% for predicting no change", "least_change_taken_as_resolved": "57%"}, "mean bond length": {"bar": "missed, with an error in a change of 2.7% among films, against a bar of 2% and 22% for predicting no change", "least_change_taken_as_resolved": "4%"}, "mean coordination number": {"bar": "missed, with an error in a change of 13% (15% among films), against a bar of 10% and 69% for predicting no change", "least_change_taken_as_resolved": "17%"}}}, "atoms_in_the_cell": {"Al": 15, "In": 9, "O": 62, "Sn": 13}, "density_g_per_cm3": 5.403, "youngs_modulus_gpa": 124.611, "mean_coordination": 5.216, "mean_bond_length_angstrom": 1.989, "formation_energy_ev_per_atom": -2.293, "static_dielectric_constant": 12.402, "refractive_index": 1.913, "bulk_modulus_gpa": 122.265, "shear_modulus_gpa": 46.841, "electronic_dielectric_constant": 3.53, "hse06_gap_between_levels_at_gamma_ev": 2.824, "failures": [], "structure_from_the_learned_potential": {"cubic_cell_side_angstrom": 10.711, "positions_angstrom": {"Al": [[3.333, 2.797, 1.446], [1.218, 8.185, 7.1], [6.722, 0.751, 8.733], [5.702, 9.155, 7.038], [9.719, 1.785, 5.364], [8.431, 4.295, 7.137], [0.009, 2.22, 0.624], [6.054, 5.247, 5.265], [9.794, 5.527, 1.212], [10.33, 2.598, 8.023], [2.587, 10.505, 1.152], [2.184, 2.148, 9.376], [6.041, 4.306, 2.552], [5.546, 3.426, 7.718], [8.696, 10.628, 0.182]], "In": [[3.316, 10.248, 8.529], [6.009, 1.951, 5.306], [7.956, 6.966, 3.151], [7.617, 3.378, 10.351], [8.339, 2.007, 2.612], [4.019, 6.766, 7.633], [8.213, 7.618, 6.513], [6.616, 8.163, 9.715], [7.212, 10.014, 4.063]], "O": [[3.476, 8.26, 9.091], [10.177, 8.655, 6.611], [8.897, 7.246, 1.294], [2.912, 3.323, 10.532], [10.067, 9.656, 10.219], [1.353, 9.81, 7.851], [9.658, 5.451, 3.01], [6.331, 1.866, 7.436], [5.92, 6.005, 2.891], [0.015, 3.892, 1.288], [8.023, 1.307, 4.767], [2.731, 0.997, 5.186], [8.749, 8.553, 4.374], [8.736, 3.288, 8.59], [0.476, 8.037, 3.032], [7.166, 9.429, 6.204], [3.887, 8.076, 3.711], [2.137, 6.698, 6.65], [7.066, 9.794, 0.212], [9.235, 10.161, 1.884], [3.271, 1.582, 8.019], [6.503, 8.543, 2.753], [6.066, 3.744, 4.218], [5.68, 4.141, 9.332], [10.068, 2.517, 3.565], [10.151, 1.072, 7.076], [1.332, 3.24, 7.885], [4.698, 3.94, 1.52], [9.152, 5.869, 7.432], [0.325, 6.585, 0.286], [2.243, 3.048, 2.785], [1.669, 8.949, 0.69], [6.688, 0.817, 2.548], [8.5, 8.065, 8.747], [1.047, 1.081, 1.512], [5.982, 7.517, 7.754], [10.663, 0.36, 4.584], [8.844, 5.202, 10.412], [0.741, 7.403, 8.683], [9.524, 3.313, 6.245], [6.277, 1.581, 10.253], [1.903, 5.579, 3.617], [2.386, 10.321, 3.036], [8.39, 0.285, 8.994], [2.672, 0.547, 10.212], [3.944, 1.188, 1.641], [3.337, 6.492, 1.064], [4.524, 6.065, 5.649], [1.131, 2.962, 5.041], [1.769, 8.723, 5.319], [4.313, 9.428, 1.067], [5.617, 10.092, 8.543], [7.455, 6.289, 5.095], [6.696, 4.439, 6.782], [4.034, 9.152, 6.519], [4.377, 3.357, 6.366], [8.976, 1.727, 0.578], [3.113, 5.703, 9.174], [7.451, 3.723, 1.716], [5.739, 6.714, 0.186], [5.308, 0.098, 4.745], [0.36, 1.973, 9.637]], "Sn": [[1.426, 1.342, 3.546], [5.612, 0.277, 0.999], [0.531, 4.214, 3.365], [10.084, 10.128, 8.241], [4.337, 5.051, 10.572], [10.635, 9.113, 4.535], [2.532, 2.592, 6.428], [10.433, 8.64, 1.314], [2.792, 6.783, 4.768], [9.735, 6.55, 9.235], [3.505, 9.903, 4.675], [2.148, 7.323, 10.279], [4.916, 7.615, 1.941]]}}, "structure_relaxed_by_dft": {"cubic_cell_side_angstrom": 10.688, "positions_angstrom": {"Al": [[3.318, 2.778, 1.435], [1.21, 8.161, 7.093], [6.704, 0.752, 8.713], [5.687, 9.124, 7.037], [9.692, 1.778, 5.351], [8.421, 4.305, 7.094], [0.009, 2.215, 0.61], [6.031, 5.243, 5.244], [9.787, 5.503, 1.207], [10.312, 2.622, 7.991], [2.57, 10.48, 1.15], [2.167, 2.142, 9.346], [6.025, 4.286, 2.554], [5.541, 3.439, 7.706], [8.675, 10.612, 0.18]], "In": [[3.316, 10.224, 8.519], [6.0, 1.943, 5.3], [7.938, 6.937, 3.143], [7.606, 3.379, 10.324], [8.33, 2.007, 2.603], [3.998, 6.723, 7.617], [8.193, 7.594, 6.506], [6.621, 8.109, 9.718], [7.195, 9.993, 4.039]], "O": [[3.463, 8.225, 9.07], [10.15, 8.647, 6.61], [8.888, 7.222, 1.291], [2.884, 3.31, 10.51], [10.054, 9.647, 10.202], [1.359, 9.789, 7.841], [9.646, 5.423, 3.01], [6.314, 1.873, 7.42], [5.876, 5.979, 2.914], [0.021, 3.876, 1.276], [8.008, 1.299, 4.757], [2.726, 1.016, 5.182], [8.727, 8.529, 4.356], [8.725, 3.304, 8.555], [0.481, 8.012, 3.04], [7.146, 9.406, 6.189], [3.862, 8.077, 3.692], [2.104, 6.66, 6.629], [7.053, 9.777, 0.196], [9.213, 10.148, 1.892], [3.249, 1.581, 7.992], [6.49, 8.516, 2.736], [6.054, 3.727, 4.22], [5.674, 4.141, 9.319], [10.064, 2.504, 3.557], [10.147, 1.089, 7.055], [1.327, 3.258, 7.874], [4.691, 3.901, 1.514], [9.177, 5.858, 7.394], [0.345, 6.534, 0.292], [2.238, 3.046, 2.772], [1.659, 8.926, 0.691], [6.671, 0.825, 2.528], [8.485, 8.032, 8.743], [1.043, 1.082, 1.503], [5.969, 7.488, 7.752], [10.653, 0.366, 4.587], [8.817, 5.185, 10.396], [0.745, 7.38, 8.67], [9.508, 3.317, 6.207], [6.263, 1.591, 10.23], [1.935, 5.553, 3.603], [2.37, 10.305, 3.034], [8.376, 0.298, 8.97], [2.658, 0.547, 10.19], [3.924, 1.169, 1.635], [3.32, 6.46, 1.073], [4.514, 6.078, 5.627], [1.14, 2.994, 5.037], [1.759, 8.709, 5.316], [4.295, 9.396, 1.053], [5.595, 10.076, 8.531], [7.463, 6.25, 5.085], [6.687, 4.446, 6.768], [4.021, 9.127, 6.504], [4.354, 3.412, 6.382], [8.957, 1.728, 0.57], [3.088, 5.663, 9.158], [7.442, 3.724, 1.717], [5.72, 6.671, 0.199], [5.289, 0.104, 4.712], [0.349, 1.951, 9.597]], "Sn": [[1.419, 1.35, 3.539], [5.592, 0.271, 0.984], [0.542, 4.208, 3.365], [10.085, 10.134, 8.232], [4.32, 5.028, 10.559], [10.604, 9.101, 4.533], [2.529, 2.618, 6.414], [10.409, 8.618, 1.317], [2.78, 6.788, 4.755], [9.722, 6.519, 9.212], [3.487, 9.894, 4.673], [2.143, 7.292, 10.27], [4.889, 7.59, 1.945]]}}, "run_times": ["melt and quench on the learned potential PET-MAD-S 1.6 (with VASP's single points, to correct its pressure), 6 runs (99 to 102 atoms): 2,372 to 5,598 s each on 16 vCPUs (AMD EPYC, Intel Xeon).", "r²SCAN+rVV10 relaxation in VASP, 6 runs (99 to 102 atoms): 382 to 778 s each on 16 vCPUs (AMD EPYC).", "r²SCAN response to a field in VASP, 4 runs (99 to 102 atoms): 1,986 to 3,472 s each on 16 vCPUs (AMD EPYC, Intel Xeon).", "r²SCAN+rVV10 force constants in VASP, 4 runs (99 to 102 atoms): 699 to 1,186 s each on 16 vCPUs (AMD EPYC).", "r²SCAN+rVV10 elastic constants in VASP, 6 runs (99 to 102 atoms): 990 to 1,863 s each on 16 vCPUs (AMD EPYC, Intel Xeon).", "HSE06 levels in VASP, 4 runs (99 to 102 atoms): 213 to 315 s each on 16 vCPUs (AMD EPYC, Intel Xeon).", "r²SCAN optical spectrum in VASP, 4 runs (99 to 102 atoms): 1,104 to 2,077 s each on 16 vCPUs (AMD EPYC, Intel Xeon)."]}